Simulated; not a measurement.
{"formula": "Sn2Ta2O7", "space_group": "Fd-3m", "property": "relaxed structure and ground state", "method": {"name": "revPBE+D3", "program": "dft", "in_general": "The crystal is relaxed with density functional theory in a plane-wave PAW code, using revPBE+D3, with spin. That is revPBE, a GGA functional, with the D3(BJ) correction for dispersion forces. DFT starts from a learned potential's guess (PET-MAD or PET-OMat) where that lies near the starting structure, and from the starting structure too where the guess goes far. A few collinear magnetic orders are tried wherever a moment survives, and the relaxation keeps the starting symmetry unless such an order lowers it. All this is at 0 K, for perfectly ordered crystals, without zero-point energy, spin–orbit coupling or a Hubbard U."}, "values": {"volume_Å3_per_atom": 13.78, "density_g_per_cm3": 7.79, "formation_energy_eV_per_atom": -2.132, "band_gap_eV": 1.49, "least_direct_gap_eV": 1.63, "magnetic_order": "none"}, "structure": {"origin_choice": 2, "cell": {"a": 10.664}, "sites": [["Sn", "16c", 0, 0, 0], ["Ta", "16d", 0.5, 0.5, 0.5], ["O", "8a", 0.125, 0.125, 0.125], ["O", "48f", 0.4371, 0.125, 0.125]], "relaxed_in": "revPBE+D3", "starting_structure": "a calculated one from the Materials Project", "before_relaxation": {"space_group": "Fd-3m", "origin_choice": 2, "cell": {"a": 10.729}, "sites": [["Sn", "16c", 0, 0, 0], ["Ta", "16d", 0.5, 0.5, 0.5], ["O", "8a", 0.125, 0.125, 0.125], ["O", "48f", 0.438, 0.125, 0.125]]}}, "notes_on_the_results": {"notes": ["Relaxed Sn₂Ta₂O₇: space group Fd-3m, 22 atoms in the primitive cell, 13.78 Å³ per atom, 7.79 g/cm³", "Neighbours: Sn has 8 O (2 at 2.31 and 6 at 2.74 Å, the nearest two 180° apart). Ta has 6 O at 2.00 Å [TaO₆ octahedron]. O1 has 4 Sn at 2.31 Å. O2 has 2 Ta at 2.00 Å (141° apart) and 2 Sn at 2.74 Å. The shortest Sn–Sn distance is 3.77 Å, Sn–Ta 3.77 Å and Ta–Ta 3.77 Å.", "Formation energy: −2.132 eV per atom, from white Sn (space group I4_1/amd; revPBE+D3 puts this form 96 meV per atom lower than grey Sn), bcc Ta (space group Im-3m) and O₂ molecules.", "Magnetism: no moments survive from a start with parallel spins.", "Band gap (revPBE+D3): 1.49 eV, indirect, from L to Γ. The least direct gap is 1.63 eV, at L."]}, "run_times": {"this_calculation": ["revPBE+D3 single point, 2 runs (22 atoms): 5 s (5×5×5 k-mesh) and 14 s (3×3×3 k-mesh, spin-polarised) on 4 vCPUs.", "revPBE+D3 relaxation (22 atoms, 3×3×3 k-mesh, 5 steps): 14 s on 4 vCPUs (Intel Xeon).", "revPBE+D3 single point with band energies, 3 runs (22 atoms, 3×3×3 k-mesh): from 4 s (bands at 6 k-points) to 10 s (bands at 21 k-points) on 4 vCPUs, summing to 21 s.", "s-dftd3, D3 dispersion energies at several volumes (22 atoms): 1 s on 4 vCPUs (Intel Xeon).", "Together these used 3.7 vCPU-minutes."]}}